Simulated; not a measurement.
{"formula": "Sr2Pt4Zn3Ga", "space_group": "P-4m2", "property": "Bader charges", "method": {"name": "r²SCAN, with Bader's analysis of the density", "program": "our DFT code", "known_error": "In our tests on over 100 crystals, our DFT code's and VASP's mean charges of an element differed by 0.01 e in the median, and by about 0.3 e at most, in perchlorates, where our DFT code's match a calculation with all the electrons."}, "notes": ["Sites are numbered by element in the order of the structure's list, and are given only where an element's atoms differ by 0.05 e or more.", "A Bader charge is not an oxidation state: in a salt it's usually smaller, and in an alloy it also counts how the atoms share the space.", "Our own script averages the atoms' charges, and gives any maximum of the density on a bond between two like atoms of a non-metal or metalloid to those atoms.", "Electrons between the atoms, as in an electride, count as an atom's unless the density has a maximum there.", "The values leave out spin–orbit coupling."], "structure": {"cell": {"a": 4.322, "c": 10.426}, "sites": [["Sr", "2g", 0, 0.5, 0.2417], ["Pt", "1a", 0, 0, 0], ["Pt", "1b", 0.5, 0.5, 0], ["Pt", "2g", 0, 0.5, 0.6274], ["Zn", "1c", 0.5, 0.5, 0.5], ["Zn", "2g", 0, 0.5, 0.8703], ["Ga", "1d", 0, 0, 0.5]], "relaxed_in": "r²SCAN", "starting_structure": "a calculated one from the Alexandria database"}, "values": {"mean_charges_e": {"Sr": 1.44, "Pt": -1.12, "Zn": 0.36, "Ga": 0.51}, "charges_of_unlike_sites_e": {"Pt1": -0.86, "Pt2": -0.87, "Pt3": -1.37, "Zn1": 0.4, "Zn2": 0.34}, "mean_basin_volumes_Å3": {"Sr": 17.8, "Pt": 25.6, "Zn": 13.9, "Ga": 15.1}}, "ground_state": {"method": "r²SCAN", "program": "our DFT code", "energy_above_hull_meV_per_atom": 11, "magnetic_order": "none"}, "repeats": [{"of": "Bader's analysis", "report": ["The program critic2 divided VASP's r²SCAN density of our DFT code's structure among the atoms by Bader's method.", "Bader charges, in e, as each element's mean: Sr +1.44, Pt −1.12, Zn +0.36 and Ga +0.51.", "Where an element's atoms differ, their charges by site are: Pt1 −0.86, Pt2 −0.86, Pt3 −1.37, Zn1 +0.40 and Zn2 +0.34."]}], "run_times": {"this_property": ["Our DFT code, r²SCAN single point with Bader charges (10 atoms, 432 k-points): 39 s on 4 vCPUs (AMD EPYC)."]}}